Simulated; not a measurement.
{"material": "amorphous Ca₀.₆Si₀.₄O₁.₄ on monolayer WSe₂", "family": "amorphous insulators on monolayer channels", "design": {"channel": "WSe2", "host": "Ca", "guest": "Si", "share": 0.4, "nitrogen": 0}, "what": "one periodic stack of amorphous Ca₀.₆Si₀.₄O₁.₄ and monolayer WSe₂, with two interfaces", "formula": "Ca33W12H8O81Se24Si22", "method": "A stack is periodic, with one perfect trigonal prismatic sheet of 12 formula units between the two faces of a film of the insulator. The film was melted and quenched alone by the learned potential PET-MAD, with every mass set to 25 u, and four hydrogens on each face, which extra anions balance (two H₂O in an oxide). Restraints kept it within 21 Å, the anions apart, and each hydrogen on an anion near its face. That potential, with D3's dispersion, laid the sheet on the film and set the stack's height. Then r²SCAN+rVV10 relaxed its atoms for up to about eight steps at Γ, and r²SCAN at one other k-point lined up the sheet and the film's middle by the potentials at their atoms. The insulator's edges are medians over 6 cells of the glass alone, which PET-MAD quenched and r²SCAN relaxed. They are from PBE0 with 1/ε∞ of exact exchange, in one snapshot of PET-MAD's zero-point and 300 K vibrations. The sheet is cut from the 2H crystal, as r²SCAN+rVV10 relaxes that. Its edges are the free sheet's in HSE06, each moved as spin–orbit coupling moves r²SCAN's. The code is our DFT code, but for the crystal, the spin–orbit shifts and the glass's ε∞, which are VASP's.", "check_against_measurements": {"summary": "This method failed its check, against 20 barriers for holes by photoemission on MoS₂ and WS₂ of one or more layers. A change of insulator was 1.31 eV off (root mean square), where 0.5 was allowed and predicting no change gives 1.28. The values were 1.0 eV off, and the worst, one each of TiO₂ and ZnO, 2.5 eV. Three changes of channel on silica were 0.95 eV off, against 0.57. Six conduction edges by internal photoemission were from 0.4 eV too low to 1.4 eV too high. These figures are from before hydrogen was tethered to the anions in the melt. The channel's gap, which the barrier for electrons subtracts, is unchecked, as are the density, the permittivity and the bonds.", "properties": {}}, "caveats": ["The barriers rest on the dipoles of the film's faces, which the potential and the assumed amount of hydrogen set, and the standard errors leave that out. The potential feels no long-range field, and nothing keeps a film unpolarised. So a stack's barriers are for the film's middle, between faces whose own can differ by 2 eV. An insulator that is grown on a sheet may meet it quite differently, and its screening of the sheet's gap isn't included.", "A stack has a gap if r²SCAN gives it over 0.3 eV at its one k-point. The others are averaged in, and the mean is unsound if they are the majority.", "By our own rule, a cell is partly crystallised if its cations' strongest Bragg peak is over half a perfect crystal's. Glassy ones have 0.15 to 0.4 of it, and some lie between.", "The hybrid's gaps of these glasses can miss those of real films by about 2 eV either way. Silica's is 9.9 eV against a measured 8.9 (Afanas'ev and Stesmans, 2000).", "The quick quench leaves defects in some films, such as molecules of water, or silicon with under four anions."], "this_stack": {"electron_barrier_ev": 2.532, "hole_barrier_ev": 2.481, "r2scan_gap_at_one_k_point_ev": 2.204}, "mean_of_all_stacks": {"electron_barrier_ev": 2.675, "hole_barrier_ev": 2.337, "percent_with_a_gap": 100.0}, "partly_crystallised": false, "strongest_bragg_peak_of_the_cations": 0.147, "closest_pair_across_without_hydrogen": {"atoms": "Se–O", "angstrom": 2.76}, "hydrogens_on_no_anion": 0, "quench_ps": 15.0, "structure_from_learned_potential": {"lattice_angstrom": [[11.424, 0.0, 0.0], [-5.712, 9.894, 0.0], [0.0, 0.0, 26.564]], "sites_fractional": [["W", 0.1649, 0.665, 0.0564], ["Se", 0.8304, 0.3319, 0.9936], ["Se", 0.8314, 0.3315, 0.1193], ["W", 0.3314, 0.9984, 0.0571], ["Se", 0.9977, 0.6639, 0.9943], ["Se", 0.9977, 0.6657, 0.1191], ["W", 0.1648, 0.1668, 0.0566], ["Se", 0.8317, 0.8319, 0.9931], ["Se", 0.8306, 0.8312, 0.1175], ["W", 0.331, 0.4992, 0.056], ["Se", 0.999, 0.1662, 0.9932], ["Se", 0.997, 0.1652, 0.1186], ["W", 0.4947, 0.8304, 0.056], ["Se", 0.1647, 0.4989, 0.9931], ["Se", 0.1642, 0.4979, 0.1188], ["W", 0.498, 0.3321, 0.0565], ["Se", 0.1664, 0.0007, 0.9947], ["Se", 0.163, 0.9987, 0.1191], ["W", 0.6633, 0.6653, 0.0554], ["Se", 0.332, 0.3323, 0.9938], ["Se", 0.3317, 0.3333, 0.1191], ["W", 0.8322, 0.9994, 0.0555], ["Se", 0.4966, 0.6657, 0.9931], ["Se", 0.4977, 0.6655, 0.1186], ["W", 0.6636, 0.1664, 0.0564], ["Se", 0.3298, 0.8323, 0.9934], ["Se", 0.3301, 0.8312, 0.1196], ["W", 0.8314, 0.498, 0.0569], ["Se", 0.4966, 0.1644, 0.9943], ["Se", 0.498, 0.1664, 0.1197], ["W", 0.9983, 0.8317, 0.056], ["Se", 0.6659, 0.4987, 0.9944], ["Se", 0.6644, 0.5007, 0.1185], ["W", 0.9979, 0.3322, 0.0559], ["Se", 0.6632, 0.9988, 0.9936], ["Se", 0.6636, 0.9975, 0.117], ["O", 0.8977, 0.8224, 0.4266], ["O", 0.5874, 0.5947, 0.8852], ["O", 0.5086, 0.1526, 0.8237], ["O", 0.1396, 0.2377, 0.8051], ["O", 0.0335, 0.8381, 0.896], ["O", 0.9956, 0.9707, 0.2933], ["O", 0.3256, 0.7632, 0.3584], ["Ca", 0.3679, 0.6493, 0.4317], ["Ca", 0.1094, 0.5926, 0.3501], ["O", 0.3663, 0.851, 0.4524], ["Ca", 0.0006, 0.3278, 0.4368], ["O", 0.791, 0.8309, 0.8186], ["Si", 0.5198, 0.4452, 0.8666], ["Si", 0.0812, 0.9242, 0.5421], ["Ca", 0.5139, 0.1875, 0.641], ["O", 0.9151, 0.0031, 0.7436], ["O", 0.0262, 0.2685, 0.5846], ["O", 0.7151, 0.7817, 0.5693], ["O", 0.7028, 0.5789, 0.3918], ["O", 0.7602, 0.3212, 0.8453], ["Ca", 0.4192, 0.9544, 0.5315], ["O", 0.6906, 0.0253, 0.8196], ["Ca", 0.0642, 0.6532, 0.5976], ["O", 0.7272, 0.4784, 0.683], ["O", 0.0092, 0.8477, 0.7703], ["Si", 0.4953, 0.2549, 0.5265], ["Ca", 0.7723, 0.6259, 0.5302], ["Si", 0.9816, 0.9822, 0.4472], ["Ca", 0.9165, 0.1637, 0.8096], ["O", 0.8315, 0.7351, 0.2531], ["O", 0.809, 0.0077, 0.6546], ["Si", 0.8103, 0.4464, 0.6411], ["Ca", 0.2403, 0.4857, 0.8199], ["Ca", 0.8535, 0.0305, 0.5671], ["Si", 0.2591, 0.2173, 0.8261], ["Si", 0.9108, 0.4532, 0.8291], ["O", 0.7322, 0.8938, 0.2861], ["O", 0.3572, 0.363, 0.8567], ["Ca", 0.5665, 0.7942, 0.8155], ["Si", 0.8833, 0.3398, 0.3147], ["Si", 0.3137, 0.6488, 0.5887], ["O", 0.5214, 0.4738, 0.3245], ["O", 0.4336, 0.1619, 0.4772], ["O", 0.4785, 0.7328, 0.5942], ["O", 0.77, 0.3466, 0.3512], ["O", 0.6972, 0.4248, 0.2295], ["O", 0.1262, 0.8255, 0.6601], ["Si", 0.9189, 0.1028, 0.6951], ["Ca", 0.174, 0.8783, 0.8318], ["O", 0.8733, 0.5859, 0.4578], ["O", 0.2371, 0.6342, 0.6407], ["Ca", 0.105, 0.6623, 0.4817], ["O", 0.6194, 0.9318, 0.5291], ["Si", 0.8654, 0.848, 0.7658], ["O", 0.6171, 0.4045, 0.5085], ["O", 0.5406, 0.2055, 0.7269], ["O", 0.4656, 0.5534, 0.6843], ["O", 0.0777, 0.1815, 0.6785], ["O", 0.2731, 0.0976, 0.6544], ["O", 0.3897, 0.2806, 0.5597], ["Si", 0.5839, 0.7789, 0.5443], ["Si", 0.861, 0.668, 0.4116], ["O", 0.9975, 0.326, 0.3484], ["O", 0.2498, 0.5516, 0.7363], ["Si", 0.8611, 0.8967, 0.2591], ["O", 0.0259, 0.9981, 0.5774], ["Ca", 0.5828, 0.152, 0.3164], ["Si", 0.44, 0.304, 0.3209], ["Si", 0.4278, 0.1299, 0.769], ["Si", 0.6105, 0.3001, 0.8469], ["Si", 0.3774, 0.9, 0.3937], ["O", 0.5116, 0.6682, 0.5008], ["O", 0.3885, 0.9546, 0.6358], ["Ca", 0.5349, 0.8255, 0.3213], ["Ca", 0.7884, 0.5388, 0.3046], ["O", 0.7812, 0.241, 0.4647], ["Si", 0.5427, 0.5455, 0.3808], ["Si", 0.2477, 0.9556, 0.6312], ["Ca", 0.0678, 0.1794, 0.3239], ["O", 0.8928, 0.5001, 0.7745], ["O", 0.9578, 0.4871, 0.2875], ["O", 0.264, 0.4907, 0.5708], ["Ca", 0.0993, 0.4138, 0.6769], ["O", 0.3166, 0.9739, 0.76], ["O", 0.0131, 0.3982, 0.8347], ["O", 0.1014, 0.9877, 0.4848], ["O", 0.9588, 0.6833, 0.3644], ["Ca", 0.8173, 0.7141, 0.8805], ["O", 0.2241, 0.0837, 0.8552], ["Ca", 0.5837, 0.4931, 0.7358], ["Ca", 0.7653, 0.3012, 0.728], ["O", 0.2656, 0.7215, 0.5481], ["Ca", 0.6471, 0.7774, 0.6605], ["Ca", 0.087, 0.9091, 0.3507], ["O", 0.6014, 0.4234, 0.816], ["Ca", 0.937, 0.663, 0.7155], ["O", 0.0025, 0.7626, 0.5378], ["Ca", 0.1908, 0.2036, 0.6037], ["O", 0.0281, 0.467, 0.5333], ["O", 0.5561, 0.3373, 0.8979], ["O", 0.828, 0.5177, 0.5874], ["O", 0.1576, 0.3373, 0.4953], ["O", 0.0663, 0.0727, 0.3993], ["O", 0.9621, 0.5082, 0.6659], ["Ca", 0.3074, 0.172, 0.4155], ["O", 0.5195, 0.9649, 0.2596], ["Ca", 0.3942, 0.4402, 0.5064], ["O", 0.288, 0.9703, 0.3817], ["O", 0.5579, 0.1788, 0.5595], ["Ca", 0.7877, 0.3208, 0.5423], ["O", 0.9356, 0.5801, 0.8676], ["O", 0.142, 0.5465, 0.4262], ["O", 0.8779, 0.9728, 0.2067], ["Si", 0.4122, 0.6086, 0.7298], ["Ca", 0.6686, 0.3415, 0.4276], ["Ca", 0.1504, 0.0588, 0.7259], ["O", 0.9021, 0.2188, 0.7248], ["O", 0.5377, 0.6824, 0.3771], ["O", 0.2802, 0.2411, 0.3302], ["O", 0.3369, 0.7178, 0.8447], ["Ca", 0.6846, 0.0241, 0.45], ["O", 0.4873, 0.258, 0.2714], ["O", 0.3459, 0.2173, 0.7738], ["Ca", 0.3227, 0.8058, 0.7018], ["O", 0.4981, 0.258, 0.3689], ["O", 0.7999, 0.2106, 0.2782], ["O", 0.5414, 0.9909, 0.3798], ["O", 0.435, 0.4472, 0.4225], ["O", 0.7722, 0.7329, 0.7247], ["Si", 0.1103, 0.3875, 0.5441], ["O", 0.7447, 0.2849, 0.6376], ["O", 0.2277, 0.9584, 0.5686], ["O", 0.4605, 0.572, 0.7828], ["Ca", 0.7313, 0.0409, 0.2269], ["O", 0.495, 0.7756, 0.7259], ["O", 0.8815, 0.024, 0.4728], ["H", 0.4387, 0.9479, 0.2423], ["H", 0.7487, 0.3821, 0.2206], ["H", 0.6016, 0.3489, 0.2433], ["H", 0.7863, 0.6916, 0.2222], ["H", 0.9789, 0.5887, 0.8998], ["H", 0.6364, 0.0652, 0.8281], ["H", 0.3363, 0.7331, 0.8803], ["H", 0.074, 0.9323, 0.9049]]}, "structure_after_r2scan": {"lattice_angstrom": [[11.424, 0.0, 0.0], [-5.712, 9.894, 0.0], [0.0, 0.0, 26.564]], "sites_fractional": [["W", 0.169, 0.6581, 0.0554], ["Se", 0.8348, 0.3254, 0.9921], ["Se", 0.8355, 0.3242, 0.1183], ["W", 0.3359, 0.992, 0.0558], ["Se", 0.0022, 0.6573, 0.9929], ["Se", 0.0024, 0.6589, 0.1184], ["W", 0.169, 0.1592, 0.0554], ["Se", 0.8358, 0.8244, 0.9916], ["Se", 0.8353, 0.824, 0.1169], ["W", 0.3356, 0.4917, 0.055], ["Se", 0.0034, 0.1588, 0.9916], ["Se", 0.0014, 0.158, 0.1178], ["W", 0.5002, 0.8234, 0.0549], ["Se", 0.1688, 0.4918, 0.9921], ["Se", 0.1683, 0.4905, 0.1179], ["W", 0.5023, 0.3249, 0.0552], ["Se", 0.1705, 0.9931, 0.993], ["Se", 0.1678, 0.9915, 0.1184], ["W", 0.668, 0.6586, 0.0543], ["Se", 0.3359, 0.3249, 0.9922], ["Se", 0.336, 0.3256, 0.1182], ["W", 0.837, 0.9916, 0.0544], ["Se", 0.5006, 0.6582, 0.9917], ["Se", 0.5023, 0.6582, 0.1179], ["W", 0.668, 0.1592, 0.0549], ["Se", 0.3345, 0.8253, 0.9922], ["Se", 0.3352, 0.8245, 0.1184], ["W", 0.8357, 0.4915, 0.0558], ["Se", 0.5009, 0.1574, 0.9924], ["Se", 0.5024, 0.1592, 0.1186], ["W", 0.0025, 0.8248, 0.0548], ["Se", 0.6705, 0.4924, 0.9929], ["Se", 0.6684, 0.4934, 0.1178], ["W", 0.0018, 0.3244, 0.0547], ["Se", 0.668, 0.9915, 0.9922], ["Se", 0.6689, 0.9909, 0.1161], ["O", 0.8774, 0.812, 0.4375], ["O", 0.5857, 0.5918, 0.8852], ["O", 0.5091, 0.1488, 0.8247], ["O", 0.1383, 0.2297, 0.8043], ["O", 0.0289, 0.8406, 0.8953], ["O", 0.0065, 0.9831, 0.2855], ["O", 0.3312, 0.7669, 0.3589], ["Ca", 0.3709, 0.6527, 0.4313], ["Ca", 0.1124, 0.6004, 0.3516], ["O", 0.3768, 0.8581, 0.4525], ["Ca", 0.9952, 0.3328, 0.4384], ["O", 0.7852, 0.8233, 0.8178], ["Si", 0.5188, 0.4424, 0.8663], ["Si", 0.0806, 0.9285, 0.5419], ["Ca", 0.5167, 0.1836, 0.643], ["O", 0.9101, 0.0017, 0.744], ["O", 0.0313, 0.2769, 0.5872], ["O", 0.7154, 0.7866, 0.5695], ["O", 0.7022, 0.5803, 0.3912], ["O", 0.7615, 0.323, 0.8422], ["Ca", 0.4202, 0.9603, 0.5313], ["O", 0.6908, 0.0193, 0.8238], ["Ca", 0.0631, 0.6578, 0.5977], ["O", 0.7276, 0.4764, 0.6851], ["O", 0.0074, 0.8485, 0.7704], ["Si", 0.4917, 0.2575, 0.527], ["Ca", 0.7725, 0.6331, 0.5285], ["Si", 0.9754, 0.9776, 0.4469], ["Ca", 0.9146, 0.1603, 0.8103], ["O", 0.8138, 0.7386, 0.2583], ["O", 0.8062, 0.0096, 0.6545], ["Si", 0.81, 0.4494, 0.6412], ["Ca", 0.2386, 0.4804, 0.8183], ["Ca", 0.8529, 0.0373, 0.5674], ["Si", 0.2593, 0.213, 0.8263], ["Si", 0.9154, 0.4545, 0.8289], ["O", 0.7518, 0.9271, 0.2934], ["O", 0.3563, 0.36, 0.8564], ["Ca", 0.5635, 0.7893, 0.817], ["Si", 0.8819, 0.3489, 0.3157], ["Si", 0.3135, 0.6549, 0.5882], ["O", 0.5159, 0.4729, 0.3255], ["O", 0.434, 0.163, 0.4777], ["O", 0.4783, 0.7389, 0.5943], ["O", 0.7668, 0.3527, 0.3519], ["O", 0.6961, 0.4248, 0.2324], ["O", 0.1242, 0.8284, 0.66], ["Si", 0.9158, 0.1025, 0.6957], ["Ca", 0.1717, 0.8731, 0.8324], ["O", 0.8717, 0.5811, 0.4567], ["O", 0.2359, 0.637, 0.6404], ["Ca", 0.1038, 0.6655, 0.482], ["O", 0.6213, 0.9376, 0.5297], ["Si", 0.8628, 0.8468, 0.7654], ["O", 0.6163, 0.4067, 0.5097], ["O", 0.5431, 0.1999, 0.7283], ["O", 0.4663, 0.554, 0.6836], ["O", 0.0745, 0.1793, 0.6791], ["O", 0.2755, 0.101, 0.6555], ["O", 0.3822, 0.2823, 0.5576], ["Si", 0.5843, 0.7841, 0.5445], ["Si", 0.859, 0.6715, 0.4132], ["O", 0.9918, 0.328, 0.3493], ["O", 0.2486, 0.5489, 0.7352], ["Si", 0.8591, 0.9059, 0.2598], ["O", 0.0234, 0.0013, 0.577], ["Ca", 0.5808, 0.1583, 0.3163], ["Si", 0.4319, 0.3028, 0.3226], ["Si", 0.4284, 0.1252, 0.77], ["Si", 0.6109, 0.2984, 0.8462], ["Si", 0.3823, 0.9042, 0.3938], ["O", 0.5118, 0.6732, 0.5011], ["O", 0.3859, 0.9531, 0.6361], ["Ca", 0.5418, 0.8348, 0.3218], ["Ca", 0.7853, 0.5465, 0.307], ["O", 0.7765, 0.2433, 0.4661], ["Si", 0.5427, 0.5494, 0.3809], ["Si", 0.2472, 0.9584, 0.6317], ["Ca", 0.058, 0.1764, 0.326], ["O", 0.9025, 0.5071, 0.7746], ["O", 0.9585, 0.4989, 0.2906], ["O", 0.2654, 0.4985, 0.5692], ["Ca", 0.0968, 0.4138, 0.6749], ["O", 0.3157, 0.9697, 0.761], ["O", 0.0131, 0.394, 0.8348], ["O", 0.1007, 0.9927, 0.4844], ["O", 0.9611, 0.7012, 0.3661], ["Ca", 0.8165, 0.7078, 0.8783], ["O", 0.2277, 0.0807, 0.8556], ["Ca", 0.5843, 0.4958, 0.7355], ["Ca", 0.7692, 0.3083, 0.7285], ["O", 0.2648, 0.7281, 0.5481], ["Ca", 0.6462, 0.7794, 0.6603], ["Ca", 0.1025, 0.9192, 0.3406], ["O", 0.6004, 0.4217, 0.8155], ["Ca", 0.9388, 0.6669, 0.7152], ["O", 0.0031, 0.7667, 0.5373], ["Ca", 0.19, 0.2039, 0.6044], ["O", 0.0255, 0.4703, 0.5341], ["O", 0.5574, 0.3359, 0.8974], ["O", 0.8257, 0.5256, 0.5887], ["O", 0.1523, 0.3392, 0.4956], ["O", 0.0556, 0.0506, 0.3957], ["O", 0.9624, 0.5112, 0.6654], ["Ca", 0.2999, 0.1624, 0.4172], ["O", 0.5207, 0.969, 0.2597], ["Ca", 0.3903, 0.4443, 0.5063], ["O", 0.2886, 0.9699, 0.3821], ["O", 0.553, 0.1822, 0.5612], ["Ca", 0.7822, 0.3293, 0.5419], ["O", 0.9399, 0.5786, 0.8683], ["O", 0.1437, 0.5516, 0.427], ["O", 0.8528, 0.9597, 0.2049], ["Si", 0.4111, 0.6079, 0.7291], ["Ca", 0.6643, 0.3432, 0.4282], ["Ca", 0.1492, 0.0611, 0.727], ["O", 0.8994, 0.2186, 0.7256], ["O", 0.5418, 0.6884, 0.3763], ["O", 0.2719, 0.2381, 0.3331], ["O", 0.3303, 0.7112, 0.8429], ["Ca", 0.6834, 0.0273, 0.4499], ["O", 0.4758, 0.2553, 0.2726], ["O", 0.3477, 0.2141, 0.7743], ["Ca", 0.32, 0.8047, 0.7024], ["O", 0.4919, 0.258, 0.3703], ["O", 0.7985, 0.2269, 0.2762], ["O", 0.5448, 0.9982, 0.3788], ["O", 0.4354, 0.4557, 0.4233], ["O", 0.7717, 0.7331, 0.7235], ["Si", 0.1096, 0.3922, 0.5447], ["O", 0.7469, 0.2886, 0.6365], ["O", 0.2266, 0.9635, 0.5691], ["O", 0.4591, 0.5702, 0.7821], ["Ca", 0.7321, 0.0535, 0.2276], ["O", 0.493, 0.7745, 0.7258], ["O", 0.8858, 0.036, 0.4705], ["H", 0.441, 0.949, 0.241], ["H", 0.747, 0.3784, 0.2286], ["H", 0.5994, 0.3526, 0.2438], ["H", 0.7781, 0.6986, 0.2259], ["H", 0.9818, 0.5847, 0.9006], ["H", 0.636, 0.0599, 0.8304], ["H", 0.3281, 0.7241, 0.8787], ["H", 0.0707, 0.9363, 0.9017]]}, "definitions": "The barrier for holes is the channel's valence edge less the insulator's, and that for electrons is the insulator's conduction edge less the channel's. By our own rule, the glass's valence edge passes over one filled level for every 20 anions, which in oxides usually puts it 0.2 to 0.7 eV under the highest, and with nitrogen can put it further. Its conduction edge passes over up to as many empty levels that are spread over fewer than ten atoms.", "run_times": ["r²SCAN and HSE06 on the channel in our DFT code, 2 runs (3 to 12 atoms): 24 to 45 s each on 16 vCPUs (AMD EPYC, Intel Xeon).", "melt, quench and vibrations of the glass with PET-MAD, 6 runs (113 atoms): 1,828 to 2,548 s each on 4 vCPUs (AMD EPYC).", "r²SCAN relaxation of the glass in our DFT code, 6 runs (113 atoms): 233 to 663 s each on 16 vCPUs (AMD EPYC, Intel Xeon).", "levels of the glass in our DFT code, once with HSE06 and twice with dielectric-dependent PBE0, 6 runs (113 atoms): 206 to 513 s each on 16 vCPUs (AMD EPYC, Intel Xeon).", "melt and quench of the film with PET-MAD, 16 runs (144 atoms): 1,176 to 3,022 s each on 4 vCPUs (AMD EPYC, Intel Xeon).", "relaxation of the sheet on the film with PET-MAD and D3, 16 runs (180 atoms): 320 to 656 s each on 4 vCPUs (AMD EPYC, Intel Xeon).", "r²SCAN+rVV10 relaxation of the stack in our DFT code, 16 runs (180 atoms): 82 to 363 s each on 16 vCPUs (AMD EPYC, Intel Xeon)."]}